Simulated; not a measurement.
{"formula": "Pd6Ge2Si", "space_group": "P-62m", "property": "electric field gradients and quadrupole couplings", "method": {"name": "r²SCAN", "program": "our DFT code", "known_error": "In our tests on 74 crystals, 83 quadrupole couplings of various elements lay typically 10% from the measured ones, and within 25% four times in five, though small ones can be far off."}, "notes": ["The gradients are for atoms at rest. Vzz is the tensor's principal value of largest size. A coupling is the size of eQVzz/h, for the isotope's tabulated quadrupole moment Q (Stone, IAEA, INDC(NDS)-0833, 2021). A site's number counts its element's sites in the structure's order."], "caution": "Some of these results are doubtful; see the notes after them.", "structure": {"cell": {"a": 6.614, "c": 3.489}, "sites": [["Pd", "3f", 0.2578, 0, 0], ["Pd", "3g", 0.6094, 0, 0.5], ["Ge", "2c", "1/3", "2/3", 0], ["Si", "1b", 0, 0, 0.5]], "relaxed_in": "r²SCAN", "starting_structure": "a calculated one from the Open Quantum Materials Database"}, "values": {"sites": {"Pd1": {"Vzz_1e21_V_per_m2": 1.61, "asymmetry": 0.39, "isotope": "105Pd", "quadrupole_coupling_size_MHz": 25.6, "highest_NQR_line_MHz": 7.48}, "Pd2": {"Vzz_1e21_V_per_m2": -3.07, "asymmetry": 0.39, "isotope": "105Pd", "quadrupole_coupling_size_MHz": 49.0, "highest_NQR_line_MHz": 14.3}, "Ge": {"Vzz_1e21_V_per_m2": 7.25, "asymmetry": 0.0, "Vzz_axis": "along c", "isotope": "73Ge", "quadrupole_coupling_size_MHz": 34.4, "highest_NQR_line_MHz": 5.73}, "Si": {"Vzz_1e21_V_per_m2": -0.51, "asymmetry": 0.0}}}, "ground_state": {"method": "r²SCAN", "program": "our DFT code", "energy_above_hull_meV_per_atom": 0, "magnetic_order": "none"}, "notes_on_the_results": {"notes": ["By Löwdin's projections, Ge's p orbital along the axis of Vzz holds 0.87 electrons, and the two across it 0.97 each on average. These counts move charge from anions to cations, so they compare only between sites with like neighbours, and to about 0.03 electron. In our tests an imbalance of under 0.2 electron followed the gradient poorly.", "The gradient at Pd1 and Pd2 is what is left of large parts that cancel. In our repeats of gradients over 0.3 × 10²¹ V/m² that passed our other checks, our DFT code's and VASP's sizes differed by over a quarter at 3 of 36 sites of Pd and 12 of 55 of Pt.", "At Pd1, Pd2 and Si, a coarser mesh of k-points may change the gradient by up to a quarter, or by 0.04 × 10²¹ V/m² where it is small."]}, "run_times": {"this_property": ["Our DFT code, r²SCAN single point with electric field gradients (9 atoms, 3,381 k-points): 28 s on 16 vCPUs (AMD EPYC).", "Our DFT code, r²SCAN single point with electric field gradients (9 atoms, 1,800 k-points): 42 s on 4 vCPUs (AMD EPYC).", "Our DFT code, r²SCAN single point (9 atoms, 896 k-points): 39 s on 4 vCPUs (AMD EPYC).", "Together these used 13 vCPU-minutes."]}}